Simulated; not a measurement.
{"formula": "Tl4CdI6", "space_group": "P4/mnc", "property": "an insulator's quasiparticle gap, with spin–orbit coupling", "method": {"name": "G₀W₀ with spin–orbit coupling, starting from the crystal as relaxed in r²SCAN+rVV10", "program": "dft", "run_in": "G₀W₀ with spin–orbit coupling", "as_run": ["G₀W₀ from r²SCAN, by the DFT code, on the structure that r²SCAN+rVV10 relaxed in the DFT code, with the screening's full dependence on frequency and without phonons. Each band edge is then moved as spin–orbit coupling moves it in r²SCAN."], "by_quantity": ["band gap, least direct gap: G₀W₀ from r²SCAN, plus r²SCAN's shift by spin–orbit coupling"], "in_general": "One step of many-body perturbation theory corrects the band edges, usually r²SCAN's. With elements beyond Ni, each then moves as spin–orbit coupling moves it in r²SCAN. Excitons and phonons are left out. On 23 heavy-atom crystals it missed measured gaps by 0.2 eV on average and 0.9 at worst, mostly too wide. Beyond those, CsF's was 0.8 too narrow. Copper's filled d levels make gaps about 1 eV too narrow, probably partly because our basis is incomplete. The DFT code calculates the quasiparticle levels, and r²SCAN's with and without the coupling. Our own scripts extrapolate the first in plane waves and k-points, interpolate them onto the crystal's denser bands, and add the coupling's effect.", "caveats": ["No parameter was fitted to measurement, but r²SCAN is G₀W₀'s usual start here because it came nearest to measured gaps in tests, which may have included this crystal."]}, "notes": ["G₀W₀ from r²SCAN, by the DFT code, on the structure that r²SCAN+rVV10 relaxed in the DFT code, with the screening's full dependence on frequency and without phonons. Each band edge is then moved as spin–orbit coupling moves it in r²SCAN."], "structure": {"cell": {"a": 9.102, "c": 9.706}, "sites": [["Tl", "8g", 0.1457, 0.6457, 0.25], ["Cd", "2a", 0, 0, 0], ["I", "4e", 0, 0, 0.2933], ["I", "8h", 0.1417, 0.3122, 0]], "relaxed_in": "r²SCAN+rVV10", "starting_structure": "a measured one from the Crystallography Open Database"}, "values": {"band_gap_by_G₀W₀_plus_r²SCAN's_shift_by_spin–orbit_coupling_in_eV": 2.91, "least_direct_gap_by_G₀W₀_plus_r²SCAN's_shift_by_spin–orbit_coupling_in_eV": 2.91, "excess_of_the_least_direct_gap_over_the_band_gap_by_G₀W₀_plus_r²SCAN's_shift_by_spin–orbit_coupling_in_eV": 0}, "notes_on_the_results": {"notes": ["Band gap in G₀W₀, with spin–orbit coupling: 2.91 eV, direct, at Γ. Without the coupling the band gap is 3.30 eV. The steps and the error that follow are of that gap.", "In r²SCAN without rVV10, G₀W₀'s two edge states lie 2.37 eV apart. With bare exact exchange in place of r²SCAN's exchange and correlation they would lie 7.5 eV apart, so screening takes back 4.2 eV. The quasiparticles' weights Z are 0.78 at the top and 0.81 at the bottom.", "Convergence: 8 k-points, with the screening and the empty bands cut off at 100 eV, give an unconverged 3.10 eV. Extrapolating the mesh, from 4 and 8 points, changes that by 0.00 eV. Extrapolating the basis, by runs with harder PAW files and cutoffs of up to 260 eV on a coarser mesh, and by a remainder that is fitted to higher cutoffs in small cells, changes it by +0.20 eV. The numerical error is about ±0.06 eV, mostly from the basis."], "on_the_method": {"caveats": ["The numerical error is about ±0.06 eV, mostly from the basis."], "uncertainty_of_the_calculation": {"band gap": "0.06 eV"}}}, "run_times": {"this_calculation": ["G₀W₀@r²SCAN quasiparticle energies with their ground state, 2 runs (22 atoms): 23 s (1 k-point, 2,171 bands, 105 eV screening cutoff) and 37 s (4 k-points, 2,000 bands, 100 eV screening cutoff) on 16 vCPUs.", "G₀W₀@r²SCAN quasiparticle energies with their ground state, 3 runs (22 atoms): from 46 s (2×2×2 k-mesh, 2,000 bands, 100 eV screening cutoff) to 4.5 min (1 k-point, 7,861 bands, 260 eV screening cutoff) on 60 vCPUs (AMD EPYC), summing to 6.3 min.", "G₀W₀@r²SCAN quasiparticle energies with their ground state (22 atoms, 1 k-point, 2,000 bands, 100 eV screening cutoff): 66 s on 4 vCPUs (AMD EPYC).", "r²SCAN single point, 2 runs (22 atoms): 15 s (3×3×3 k-mesh) and 28 s (54 k-points) on 4 vCPUs (AMD EPYC).", "r²SCAN single point with band energies (22 atoms, 3×3×3 k-mesh, bands at 52 k-points): 17 s on 16 vCPUs (AMD EPYC).", "r²SCAN single point with band energies (22 atoms, 3×3×3 k-mesh, bands at 5 k-points): 17 s on 4 vCPUs (AMD EPYC).", "r²SCAN+SOC single point with band energies (22 atoms, 3×3×3 k-mesh, with a search for the band edges over many further k-points): 61 s on 16 vCPUs (AMD EPYC).", "Together these used 7.1 vCPU-hours."]}}